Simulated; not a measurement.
{"formula": "La2Be2GeO7", "space_group": "P-42_1m", "property": "infrared spectrum", "method": {"name": "r²SCAN, from the harmonic vibrations at Γ and the Born charges", "program": "dft", "known_error": "In our tests of r²SCAN on 200 measured infrared and Raman lines of 41 crystals, half of the frequencies were within 1.6% and nine in ten within 7%, soft ones worst, but no intensity was compared with a measurement."}, "notes": ["By symmetry, the optical modes are 10A1 + 7B1, seen in Raman spectra alone; 10B2 + 18E, seen in both Raman and infrared spectra; and 6A2, seen in neither.", "Only a few kinds of bond are examined in naming a mode's motion, so it may also stretch others.", "The lines are at their harmonic, transverse frequencies. Stability away from Γ wasn't calculated. Intensities are areas, averaged over directions and for a mole of the formula as it's written. A relative one has the largest as 100, and is null where symmetry forbids the line. Brackets give the direction of the field that is absorbed. Only the main shares of the kinetic energy are given.", "The remaining notes are on the crystal's structure and ground state.", "The gap in r²SCAN is typically 20 to 30% too narrow, by our tests."], "caution": "Some of these results are doubtful; see the notes after them.", "structure": {"cell": {"a": 7.682, "c": 4.959}, "sites": [["La", "4e", 0.1608, 0.6608, 0.498], ["Be", "4e", 0.3672, 0.8672, 0.0372], ["Ge", "2a", 0, 0, 0], ["O", "2c", 0, 0.5, 0.8357], ["O", "4e", 0.3577, 0.8577, 0.7191], ["O", "8f", 0.077, 0.1735, 0.803]], "relaxed_in": "r²SCAN", "starting_structure": "a measured one from the Crystallography Open Database"}, "values": {"infrared_active_lines": 28, "strongest_line_cm-1": 528, "its_intensity_km_per_mol": 1557, "total_intensity_km_per_mol": 9665, "highest_polar_longitudinal_frequency_cm-1": 992, "lines": [{"frequency_cm-1": 93, "symmetry": "B1", "relative_intensity": null, "raman_active": true, "kinetic_energy": "La 95%"}, {"frequency_cm-1": 96, "symmetry": "E (⊥ c)", "relative_intensity": 3, "raman_active": true, "kinetic_energy": "La 86%"}, {"frequency_cm-1": 111, "symmetry": "A1", "relative_intensity": null, "raman_active": true, "kinetic_energy": "La 99%"}, {"frequency_cm-1": 135, "symmetry": "A2", "relative_intensity": null, "raman_active": false, "kinetic_energy": "La 89%"}, {"frequency_cm-1": 140, "symmetry": "E (⊥ c)", "relative_intensity": 4, "raman_active": true, "kinetic_energy": "La 64%, Ge 21%"}, {"frequency_cm-1": 151, "symmetry": "A1", "relative_intensity": null, "raman_active": true, "kinetic_energy": "La 85%"}, {"frequency_cm-1": 167, "symmetry": "E (⊥ c)", "relative_intensity": 24, "raman_active": true, "kinetic_energy": "La 44%, Ge 30%, O 22%"}, {"frequency_cm-1": 175, "symmetry": "B1", "relative_intensity": null, "raman_active": true, "kinetic_energy": "Ge 68%, O 26%"}, {"frequency_cm-1": 191, "symmetry": "B2 (∥ c)", "relative_intensity": 18, "raman_active": true, "kinetic_energy": "La 47%, Ge 28%, O 25%"}, {"frequency_cm-1": 192, "symmetry": "E (⊥ c)", "relative_intensity": 3, "raman_active": true, "kinetic_energy": "O 33%, La 33%, Ge 33%"}, {"frequency_cm-1": 220, "symmetry": "B2 (∥ c)", "relative_intensity": 1, "raman_active": true, "kinetic_energy": "La 80%"}, {"frequency_cm-1": 220, "symmetry": "A2", "relative_intensity": null, "raman_active": false, "kinetic_energy": "O 79%"}, {"frequency_cm-1": 229, "symmetry": "B1", "relative_intensity": null, "raman_active": true, "kinetic_energy": "O 93%"}, {"frequency_cm-1": 235, "symmetry": "E (⊥ c)", "relative_intensity": 59, "raman_active": true, "kinetic_energy": "O 82%"}, {"frequency_cm-1": 268, "symmetry": "E (⊥ c)", "relative_intensity": 4, "raman_active": true, "kinetic_energy": "O 91%"}, {"frequency_cm-1": 273, "symmetry": "A1", "relative_intensity": null, "raman_active": true, "kinetic_energy": "O 82%"}, {"frequency_cm-1": 277, "symmetry": "A2", "relative_intensity": null, "raman_active": false, "kinetic_energy": "O 100%"}, {"frequency_cm-1": 278, "symmetry": "E (⊥ c)", "relative_intensity": 7, "raman_active": true, "kinetic_energy": "O 90%"}, {"frequency_cm-1": 288, "symmetry": "A1", "relative_intensity": null, "raman_active": true, "kinetic_energy": "O 92%"}, {"frequency_cm-1": 292, "symmetry": "B2 (∥ c)", "relative_intensity": 41, "raman_active": true, "kinetic_energy": "O 58%, Ge 23%"}, {"frequency_cm-1": 303, "symmetry": "E (⊥ c)", "relative_intensity": 0, "raman_active": true, "kinetic_energy": "O 73%, Ge 24%"}, {"frequency_cm-1": 308, "symmetry": "A1", "relative_intensity": null, "raman_active": true, "kinetic_energy": "O 93%"}, {"frequency_cm-1": 332, "symmetry": "E (⊥ c)", "relative_intensity": 51, "raman_active": true, "kinetic_energy": "O 79%"}, {"frequency_cm-1": 346, "symmetry": "B1", "relative_intensity": null, "raman_active": true, "kinetic_energy": "O 94%"}, {"frequency_cm-1": 363, "symmetry": "B2 (∥ c)", "relative_intensity": 5, "raman_active": true, "kinetic_energy": "O 94%"}, {"frequency_cm-1": 370, "symmetry": "E (⊥ c)", "relative_intensity": 9, "raman_active": true, "kinetic_energy": "O 85%"}, {"frequency_cm-1": 415, "symmetry": "A2", "relative_intensity": null, "raman_active": false, "kinetic_energy": "O 100%"}, {"frequency_cm-1": 421, "symmetry": "E (⊥ c)", "relative_intensity": 3, "raman_active": true, "kinetic_energy": "O 76%, Be 18%"}, {"frequency_cm-1": 425, "symmetry": "B2 (∥ c)", "relative_intensity": 0, "raman_active": true, "kinetic_energy": "O 89%"}, {"frequency_cm-1": 436, "symmetry": "B1", "relative_intensity": null, "raman_active": true, "kinetic_energy": "O 89%"}, {"frequency_cm-1": 439, "symmetry": "A1", "relative_intensity": null, "raman_active": true, "kinetic_energy": "O 99%"}, {"frequency_cm-1": 463, "symmetry": "B2 (∥ c)", "relative_intensity": 3, "raman_active": true, "kinetic_energy": "O 89%"}, {"frequency_cm-1": 479, "symmetry": "E (⊥ c)", "relative_intensity": 6, "raman_active": true, "kinetic_energy": "O 72%, Be 20%"}, {"frequency_cm-1": 528, "symmetry": "E (⊥ c)", "relative_intensity": 100, "raman_active": true, "kinetic_energy": "O 51%, Be 49%"}, {"frequency_cm-1": 528, "symmetry": "B1", "relative_intensity": null, "raman_active": true, "kinetic_energy": "Be 89%", "motion": "stretches Be–O"}, {"frequency_cm-1": 569, "symmetry": "A2", "relative_intensity": null, "raman_active": false, "kinetic_energy": "Be 76%, O 23%"}, {"frequency_cm-1": 597, "symmetry": "B2 (∥ c)", "relative_intensity": 1, "raman_active": true, "kinetic_energy": "O 95%"}, {"frequency_cm-1": 599, "symmetry": "A1", "relative_intensity": null, "raman_active": true, "kinetic_energy": "O 92%"}, {"frequency_cm-1": 608, "symmetry": "E (⊥ c)", "relative_intensity": 28, "raman_active": true, "kinetic_energy": "Be 50%, O 48%"}, {"frequency_cm-1": 706, "symmetry": "A1", "relative_intensity": null, "raman_active": true, "kinetic_energy": "Be 78%, O 22%", "motion": "stretches Be–O"}, {"frequency_cm-1": 714, "symmetry": "B1", "relative_intensity": null, "raman_active": true, "kinetic_energy": "O 85%"}, {"frequency_cm-1": 720, "symmetry": "E (⊥ c)", "relative_intensity": 46, "raman_active": true, "kinetic_energy": "O 68%, Be 25%", "motion": "stretches Be–O"}, {"frequency_cm-1": 727, "symmetry": "B2 (∥ c)", "relative_intensity": 22, "raman_active": true, "kinetic_energy": "Be 71%, O 28%", "motion": "stretches Be–O"}, {"frequency_cm-1": 732, "symmetry": "E (⊥ c)", "relative_intensity": 27, "raman_active": true, "kinetic_energy": "O 80%, Ge 16%"}, {"frequency_cm-1": 764, "symmetry": "B2 (∥ c)", "relative_intensity": 29, "raman_active": true, "kinetic_energy": "O 75%"}, {"frequency_cm-1": 801, "symmetry": "A2", "relative_intensity": null, "raman_active": false, "kinetic_energy": "O 89%"}, {"frequency_cm-1": 802, "symmetry": "A1", "relative_intensity": null, "raman_active": true, "kinetic_energy": "O 88%"}, {"frequency_cm-1": 805, "symmetry": "E (⊥ c)", "relative_intensity": 2, "raman_active": true, "kinetic_energy": "O 57%, Be 36%"}, {"frequency_cm-1": 871, "symmetry": "A1", "relative_intensity": null, "raman_active": true, "kinetic_energy": "Be 82%, O 17%", "motion": "stretches Be–O"}, {"frequency_cm-1": 883, "symmetry": "B2 (∥ c)", "relative_intensity": 93, "raman_active": true, "kinetic_energy": "Be 84%, O 15%", "motion": "stretches Be–O"}, {"frequency_cm-1": 927, "symmetry": "E (⊥ c)", "relative_intensity": 31, "raman_active": true, "kinetic_energy": "Be 51%, O 48%", "motion": "stretches Be–O"}]}, "ground_state": {"method": "r²SCAN", "program": "dft", "energy_above_hull_meV_per_atom": 0, "magnetic_order": "none"}, "notes_on_the_results": {"notes": ["The second strongest line, at 883 cm⁻¹, is 93% as strong as the strongest, so a small error could make them change places.", "The Born charges, as means over directions and each element's atoms, are 4.03 for La, 1.87 for Be, 3.43 for Ge and −2.17 for O. A line's dipole needn't follow from the mean Born charges, since their principal values run from −2.71 to −1.72 for O."]}, "run_times": {"this_property": ["r²SCAN DFPT Γ-point phonons, permittivity and Born charges with their ground state (24 atoms, 45 k-points, further k-points of its own for the field's response): 57 s on 16 vCPUs (AMD EPYC)."]}}